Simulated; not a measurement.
{"formula": "CdS", "space_group": "F-43m", "property": "second-order optical susceptibility", "method": {"name": "r²SCAN perturbation theory to third order, for the electrons at low frequency with the ions held", "program": "The DFT code, with our own scripts for the figures over directions", "known_error": "In our tests on 17 crystals with gaps over 1.5 eV in r²SCAN, a main entry was typically 15% from the one measured with infrared light and at worst 3 times it, in NaNO₂, and small entries were far rougher."}, "notes": ["The response has local fields but no excitons, and keeps r²SCAN's own gap, which is about 1.5 eV on its k-mesh, though a mesh can miss the band edges.", "d is half of χ⁽²⁾, in Voigt's notation with x, y and z along a, b and c. Symmetry, and Kleinman's at low frequency, gives the entries that aren't listed, and all change sign in the inverted crystal.", "A powder's d is Kurtz and Perry's root mean square over orientations, which ignores phase matching. The largest d is a size, without its sign.", "A direction in square brackets is a lattice vector's.", "The remaining notes are on the crystal's structure and ground state.", "The gap in r²SCAN is typically 20 to 30% too narrow, by our tests."], "structure": {"cell": {"a": 5.878}, "sites": [["Cd", "4a", 0, 0, 0], ["S", "4c", 0.25, 0.25, 0.25]], "relaxed_in": "r²SCAN", "starting_structure": "a measured one from the Crystallography Open Database"}, "values": {"powder_d_pm_per_V": 13.9, "largest_d_with_pump_and_harmonic_polarised_alike_pm_per_V": 19.0, "light_polarised_for_that_d": "along [111]", "d_pm_per_V": {"d14": 16.4}, "refractive_index": 2.344, "miller_ratio_pm_per_V": 0.153}, "measured": ["Measured: refractive index 2.5 (hawleyite, at 589 nm)."], "ground_state": {"method": "r²SCAN", "program": "dft", "energy_above_hull_meV_per_atom": 0, "magnetic_order": "none"}, "notes_on_the_results": {"notes": ["Miller's ratio is the powder's d over the cube of the mean linear susceptibility. The run bounds its own numerical error at 0.01 pm/V in an entry of d."]}, "run_times": {"this_property": ["r²SCAN DFPT Raman tensors and χ⁽²⁾ with their ground state (2 atoms, 6×6×6 k-mesh, 8×8×8 k-mesh for the field's response in a reduced basis): 40 s on 16 vCPUs (AMD EPYC)."]}}